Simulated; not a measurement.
{"formula": "BaCuMgSe3", "space_group": "Cmcm", "property": "band gap", "method": {"name": "HSE06, without phonons or spin–orbit coupling", "program": "dft", "known_error": "In our tests HSE06 closed several narrow gaps, of up to 0.3 eV, and an optical one of 0.75 eV. A zero can also be false where the real crystal has a lower symmetry."}, "notes": ["The calculation keeps the crystal's symmetry, so it could miss a gap that needs orbitals or charges to order, or atoms to pair."], "values": {"band_gap_eV": 0.0}, "structure": {"cell": {"a": 4.118, "b": 13.56, "c": 10.428}, "sites": [["Ba", "4c", 0, 0.2506, 0.25], ["Cu", "4c", 0, 0.5359, 0.25], ["Mg", "4a", 0, 0, 0], ["Se", "4c", 0, 0.9433, 0.25], ["Se", "8f", 0, 0.3681, 0.5549]], "relaxed_in": "r²SCAN", "starting_structure": "a calculated one from the Alexandria database"}, "ground_state": {"method": "r²SCAN", "program": "dft", "energy_above_hull_meV_per_atom": 71, "band_gap_eV": 0.0, "magnetic_order": "none"}, "run_times": {"this_property": ["HSE06 single point with band energies (12 atoms, 81 k-points, bands at 10 k-points): 45 s on 16 vCPUs (AMD EPYC).", "HSE06 single point (12 atoms, 81 k-points): 40 s on 16 vCPUs (AMD EPYC).", "Together these used 23 vCPU-minutes."]}}